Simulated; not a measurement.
{"formula": "Na3Mg2CoO6", "space_group": "C2/m", "property": "relaxed structure and formation energy", "method": {"name": "r²SCAN+U (U = 2.3 eV on Co)", "program": "dft", "known_error": "On oxides and halides with a U in our tests, it missed measured formation enthalpies by 0.03 eV per atom and volumes by 1% on average. Its competing phases and elements may have used any of our builds. Put on one zero, their energies agreed within 0.13 meV per atom in nine of ten, but about one magnetic run in fifty ended in another state."}, "notes": ["A learned potential took the relaxation's first steps, and DFT finished it. No distortion of lower symmetry was looked for, except any that an order of spins or orbitals brings, so the crystal may be unstable against one.", "The hull is built from a list of measured and predicted phases of these elements, in the same method. Most of those were relaxed by a learned potential and then loosely by DFT, which in a few left the potential's cell as it was.", "The energies of the metals with a U, and of O₂, F₂ and Cl₂, each have a shift that is fitted to measured formation enthalpies.", "A label such as Na1 counts that element's sites, in the structure's order.", "The formation energy is relative to bcc Na, hcp Mg, Co's fitted energy and O₂'s fitted energy.", "Our list of phases has no other structure of this formula, so none was compared.", "Its gap is called direct or indirect in the zone of the magnetic cell, which is twice as large as the crystal's primitive cell and folds its bands.", "In our tests on oxides, the gap in r²SCAN with a U missed measured ones by 0.5 eV on average, and was about as often too wide as too narrow.", "r²SCAN+U can choose the wrong magnetic order, or give one to a crystal that really has none."], "caution": "Some of these results are doubtful; see the notes after them.", "values": {"formation_energy_eV_per_atom": -1.914, "energy_above_hull_meV_per_atom": 37, "band_gap_eV": 1.07, "gap_is_direct": false, "least_direct_gap_eV": 1.1, "density_g_per_cm3": 3.7, "volume_Å3_per_atom": 10.21, "magnetic_order": "antiferromagnetic", "kind_of_order_is_decided_in_this_method": true, "net_moment_μB_per_formula_unit": 0.0, "dimensions_of_bonding": 3, "is_polar": false, "nearest_neighbours_Å": {"Co–O": 1.87, "Mg–O": 2.08, "Na–O": 2.3}, "neighbours": {"Na1": "6 O (4 at 2.30 and 2 at 2.48 Å) [NaO₆ octahedron, angles 74 to 106°]", "Na2": "6 O (2 at 2.30, 2 at 2.31 and 2 at 2.43 Å) [NaO₆ octahedron, angles 73 to 103°]", "Mg": "6 O (4 at 2.08 and 2 at 2.09 Å) [MgO₆ octahedron, angles 78 to 97°]", "Co": "6 O (2 at 1.87 and 4 at 1.92 Å) [CoO₆ octahedron]", "O1": "1 Co at 1.87 Å, 2 Mg at 2.09 Å and 3 Na (2 at 2.31 and 1 at 2.48 Å)", "O2": "1 Co at 1.92 Å, 2 Mg at 2.08 Å and 3 Na (2 at 2.30 and 1 at 2.43 Å)"}, "shortest_distances_of_other_pairs_Å": {"Na–Na": 2.97, "Mg–Mg": 2.97, "Mg–Co": 2.98, "Na–Mg": 3.15, "Na–Co": 3.15}, "lowest_mixture_of_other_formulas": [{"formula": "Na4CoO4", "space_group": "P-1", "share_of_atoms": 0.375, "formation_energy_eV_per_atom": -1.494, "structure_is_by_analogy": true}, {"formula": "MgO", "space_group": "Fm-3m", "share_of_atoms": 0.333, "formation_energy_eV_per_atom": -3.047, "structure_is_from": "the Materials Project"}, {"formula": "NaCoO2", "space_group": "R-3m", "share_of_atoms": 0.167, "formation_energy_eV_per_atom": -1.532, "structure_is_from": "the Materials Project"}, {"formula": "NaO2", "space_group": "Pnnm", "share_of_atoms": 0.125, "formation_energy_eV_per_atom": -0.954, "structure_is_from": "the Materials Project"}], "energy_above_that_mixture_meV_per_atom": 37}, "structure": {"cell": {"a": 5.155, "b": 8.973, "c": 5.571, "beta": 108.13}, "sites": [["Na", "2a", 0, 0, 0], ["Na", "4g", 0, 0.3323, 0], ["Mg", "4h", 0, 0.1674, 0.5], ["Co", "2d", 0, 0.5, 0.5], ["O", "4i", 0.2629, 0, 0.6952], ["O", "8j", 0.2209, 0.3458, 0.7005]], "relaxed_in": "r²SCAN+U (U = 2.3 eV on Co)", "before_relaxation": {"source": "a calculated one from the Alexandria database", "space_group": "C2/m", "cell": {"a": 5.211, "b": 9.117, "c": 5.647, "beta": 107.97}, "sites": [["Na", "2a", 0, 0, 0], ["Na", "4g", 0, 0.3326, 0], ["Mg", "4h", 0, 0.169, 0.5], ["Co", "2d", 0, 0.5, 0.5], ["O", "4i", 0.2654, 0, 0.6913], ["O", "8j", 0.2224, 0.345, 0.7012]]}}, "notes_on_the_results": {"notes": ["Through its 6 O, each Na shares edges with 6 Na, 4 Mg and 2 Co, and corners with 4 Mg and 2 Co. Through its 6 O, Mg shares edges with 6 Na, 3 Mg and 3 Co, and corners with 6 Na. Through its 6 O, Co shares edges with 6 Na and 6 Mg, and corners with 6 Na.", "Occupations of the d shells' natural orbitals, out of 1 for each spin, with U = 2.3 eV on Co: Co, majority 1.00 × 3, 0.72, 0.71 and minority 1.00, 0.54, 0.50, 0.23 × 2.", "The electrons with a U may settle in several states, and this is the lowest that a search found in this cell. The orbitals with a U have less symmetry than the starting structure, and the atoms were free to follow."]}, "run_times": {"relaxation_and_ground_state": ["The learned potential PET-OMat, first guess at the structure, which DFT may not use (12 atoms): 12 s on 4 vCPUs (Intel Xeon).", "r²SCAN+U single point, 5 runs: from 16 s (12 atoms, 180 k-points, light settings) to 28 s (12 atoms, 80 k-points, spin-polarised) on 4 vCPUs (Intel Xeon), summing to 1.8 min.", "r²SCAN+U single point, 11 runs (spin-polarised): from 14 s (12 atoms, 180 k-points, light settings) to 43 s (12 atoms, 384 k-points) on 16 vCPUs (Intel Xeon), summing to 4.5 min.", "r²SCAN+U search for the lowest filling of the orbitals, 2 runs (spin-polarised, light settings): 43 s (24 atoms, 12 k-points) and 3.4 min (12 atoms, 3×3×3 k-mesh) on 4 vCPUs (Intel Xeon).", "r²SCAN+U relaxation, 4 runs (12 atoms, spin-polarised): from 25 s (80 k-points, 6 steps) to 44 s (180 k-points, 5 steps) on 16 vCPUs (Intel Xeon), summing to 2.1 min.", "r²SCAN+U single point with band energies, 2 runs (24 atoms, 168 k-points, spin-polarised): 28 s (bands at 33 k-points) and 73 s (bands at 148 k-points) on 16 vCPUs (Intel Xeon).", "Together these used 2.6 vCPU-hours."]}}